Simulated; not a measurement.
{"formula": "Na3NpO4(OH)2·2H2O", "space_group": "P2_1/c", "property": "phonon spectrum", "method": {"name": "harmonic phonons by finite displacements in r²SCAN", "program": "The DFT code for the forces and phonopy 4.13 for the interpolation, with our own scripts for the force constants and sums", "known_error": "In our tests of r²SCAN on insulators without moments, the highest optical frequency at Γ, without any longitudinal shift, was typically 1.3% from the measured one (91 crystals) and the entropy at 298 K 1.2% (62), with nine in ten within about 6 and 4%, but one soft polar mode was 30% too low."}, "notes": ["The force constants are from frozen waves at 8 distinct wavevectors, on a superlattice that is at least 13 Å across.", "The LO–TO splitting is from Born charges and ε∞ found by perturbation theory with r²SCAN.", "The optical frequencies at Γ are without the shift of the longitudinal modes.", "The sums over the modes are given whether or not the crystal survives to each temperature, and leave out anharmonicity and thermal expansion.", "An instability between the calculated wavevectors could be missed, as could a weak one to a uniform strain.", "The Debye temperature is that of a Debye spectrum with the same mean frequency, and can lie far from the usual one, which rests on the sound waves.", "The dispersion's lines are in the reciprocal axes of the conventional cell, and run from Γ up to the wave that doubles the primitive cell. A point with * is interpolated, which is least sure for the lowest branches, and can make a real mode imaginary. At ζ = 0 the longitudinal modes have their shift for that direction. Only the lowest and the highest modes are listed, and … stands for the rest.", "Wavevectors q are in the reciprocal axes of the conventional cell.", "The vibrations are calculated without spin–orbit coupling, which can shift them with such heavy atoms.", "We haven't tested the vibrations of any compound of Np, Pu, Am or Cm against measurement.", "The remaining notes are on the crystal's structure and ground state.", "Where empty 5f levels set the gap, that in r²SCAN can be far narrower than a hybrid functional's, and we haven't tested it against measurement.", "With spin–orbit coupling a gap in r²SCAN is usually too narrow, so it needn't be nearer the real one than the gap without."], "structure": {"cell": {"a": 7.804, "b": 7.725, "c": 6.798, "beta": 113}, "sites": [["Na", "2a", 0, 0, 0], ["Na", "4e", 0.3599, 0.1779, 0.9035], ["Np", "2c", 0, 0, 0.5], ["O", "4e", 0.1231, 0.2154, 0.5424], ["O", "4e", 0.158, 0.561, 0.2832], ["O", "4e", 0.2258, 0.5914, 0.8725], ["O", "4e", 0.474, 0.0526, 0.2484], ["H", "4e", 0.2098, 0.7152, 0.8406], ["H", "4e", 0.3807, -0.008, 0.2913], ["H", "4e", 0.4121, 0.5669, 0.1202]], "relaxed_in": "r²SCAN", "starting_structure": "a measured one from the Crystallography Open Database"}, "values": {"has_imaginary_modes": false, "highest_frequency_cm-1": 3493, "optical_frequencies_at_gamma_cm-1": [38, 56, 71, 82, 84, 92, 98, 102, 108, 112, 116, 120, 128, 130, 132, 136, 154, 154, 158, 162, 162, 169, 181, 182, 189, 190, 190, 192, 195, 199, 200, 204, 210, 211, 216, 227, 231, 243, 244, 262, 276, 282, 285, 287, 295, 299, 316, 320, 322, 332, 333, 339, 343, 356, 369, 372, 376, 379, 380, 392, 394, 530, 567, 691, 693, 712, 725, 728, 738, 753, 754, 762, 772, 781, 804, 845, 851, 856, 860, 861, 879, 946, 971, 982, 990, 1052, 1062, 1075, 1075, 1633, 1636, 1718, 1722, 2991, 2998, 3018, 3020, 3223, 3232, 3234, 3236, 3459, 3463, 3465, 3491], "highest_longitudinal_frequency_at_gamma_cm-1": 3493, "frequencies_at_zone_boundary_cm-1": {"q = (1/2, 0, 0)": [25, 34, 56, 60, 60, 72, 79, 83, 86, 87, 103, 104, 114, 117, 117, 118, 128, 130, 138, 143, 153, 170, 171, 172, 173, 177, 180, 185, 186, 192, 193, 194, 208, 208, 212, 216, 221, 222, 223, 231, 245, 246, 250, 251, 265, 284, 298, 304, 312, 313, 320, 322, 328, 337, 342, 344, 366, 375, 376, 379, 388, 389, 391, 405, 529, 560, 694, 706, 711, 724, 743, 746, 750, 759, 768, 783, 787, 797, 842, 855, 857, 860, 871, 873, 946, 972, 983, 989, 1054, 1069, 1073, 1075, 1633, 1637, 1718, 1722, 2991, 2998, 3024, 3044, 3224, 3233, 3238, 3304, 3460, 3462, 3463, 3491], "q = (0, 1/2, 0)": [34, 34, 39, 39, 69, 69, 88, 88, 95, 95, 101, 101, 114, 114, 123, 123, 134, 134, 143, 143, 155, 155, 162, 162, 169, 169, 185, 185, 192, 192, 195, 195, 201, 201, 207, 207, 217, 217, 231, 231, 248, 248, 272, 272, 281, 281, 289, 289, 312, 312, 328, 328, 334, 334, 347, 347, 354, 354, 367, 367, 388, 388, 394, 394, 549, 549, 692, 692, 739, 739, 739, 739, 745, 745, 774, 774, 795, 795, 847, 847, 864, 864, 868, 868, 957, 957, 991, 991, 1062, 1062, 1071, 1071, 1635, 1635, 1720, 1720, 2994, 2994, 3025, 3025, 3229, 3229, 3235, 3235, 3461, 3461, 3492, 3492], "q = (0, 0, 1/2)": [39, 39, 53, 53, 77, 77, 80, 80, 97, 97, 102, 102, 106, 106, 127, 127, 136, 136, 142, 142, 149, 149, 164, 164, 173, 173, 186, 186, 189, 189, 193, 193, 204, 204, 209, 209, 219, 219, 234, 234, 251, 251, 265, 265, 274, 274, 298, 298, 312, 312, 327, 327, 330, 330, 341, 341, 362, 362, 375, 375, 383, 383, 397, 397, 541, 541, 712, 712, 715, 715, 744, 744, 751, 751, 784, 784, 802, 802, 847, 847, 851, 851, 869, 869, 958, 958, 986, 986, 1057, 1057, 1075, 1075, 1636, 1636, 1719, 1719, 2991, 2991, 3029, 3029, 3225, 3225, 3246, 3246, 3461, 3461, 3481, 3481], "q = (1/2, 0, 1/2)": [49, 49, 50, 50, 69, 69, 82, 82, 101, 101, 102, 102, 113, 113, 125, 125, 136, 136, 140, 140, 146, 146, 167, 167, 178, 178, 181, 181, 188, 188, 194, 194, 202, 202, 217, 217, 218, 218, 227, 227, 243, 243, 256, 256, 277, 277, 300, 300, 312, 312, 326, 326, 334, 334, 337, 337, 363, 363, 382, 382, 386, 386, 411, 411, 544, 544, 692, 692, 723, 723, 737, 737, 755, 755, 766, 766, 815, 815, 846, 846, 858, 858, 863, 863, 959, 959, 987, 987, 1059, 1059, 1075, 1075, 1636, 1636, 1719, 1719, 2990, 2990, 3050, 3050, 3221, 3221, 3242, 3242, 3462, 3462, 3481, 3481], "q = (0, 1/2, 1/2)": [51, 51, 68, 68, 75, 75, 84, 84, 94, 94, 98, 98, 106, 106, 124, 124, 132, 132, 139, 139, 158, 158, 161, 161, 171, 171, 176, 176, 181, 181, 197, 197, 205, 205, 206, 206, 230, 230, 244, 244, 247, 247, 261, 261, 273, 273, 296, 296, 314, 314, 324, 324, 340, 340, 340, 340, 354, 354, 374, 374, 388, 388, 393, 393, 546, 546, 693, 693, 730, 730, 742, 742, 750, 750, 779, 779, 803, 803, 846, 846, 857, 857, 866, 866, 961, 961, 988, 988, 1062, 1062, 1068, 1068, 1636, 1636, 1719, 1719, 2992, 2992, 3028, 3028, 3226, 3226, 3238, 3238, 3464, 3464, 3481, 3481], "q = (1/2, 1/2, 0)": [51, 51, 57, 57, 71, 71, 86, 86, 92, 92, 94, 94, 103, 103, 124, 124, 130, 130, 144, 144, 158, 158, 163, 163, 171, 171, 182, 182, 187, 187, 190, 190, 208, 208, 211, 211, 221, 221, 235, 235, 249, 249, 256, 256, 274, 274, 301, 301, 306, 306, 326, 326, 335, 335, 347, 347, 364, 364, 369, 369, 385, 385, 404, 404, 548, 548, 705, 705, 722, 722, 743, 743, 753, 753, 772, 772, 793, 793, 848, 848, 864, 864, 867, 867, 958, 958, 990, 990, 1062, 1062, 1071, 1071, 1634, 1634, 1720, 1720, 2995, 2995, 3030, 3030, 3229, 3229, 3246, 3246, 3461, 3461, 3488, 3488], "q = (1/2, 1/2, 1/2)": [52, 52, 62, 62, 85, 85, 88, 88, 95, 95, 95, 95, 109, 109, 120, 120, 133, 133, 138, 138, 145, 145, 163, 163, 173, 173, 180, 180, 193, 193, 195, 195, 202, 202, 216, 216, 220, 220, 235, 235, 242, 242, 253, 253, 278, 278, 303, 303, 310, 310, 324, 324, 334, 334, 340, 340, 368, 368, 381, 381, 388, 388, 398, 398, 547, 547, 686, 686, 728, 728, 742, 742, 746, 746, 772, 772, 814, 814, 843, 843, 862, 862, 862, 862, 960, 960, 989, 989, 1063, 1063, 1069, 1069, 1636, 1636, 1719, 1719, 2990, 2990, 3046, 3046, 3222, 3222, 3240, 3240, 3463, 3463, 3482, 3482]}, "dispersion_cm-1": {"(ζ, 0, 0)": {"ζ = 0": [0, 0, 0, 38, 56, 71, 82, 84, 98, 102, 104, 112, 113, 116, 121, 128, 130, "…", 3305, 3459, 3463, 3465, 3491], "ζ = 1/4*": [18, 22, 43, 44, 62, 74, 76, 84, 94, 98, 102, 107, 113, 116, 118, "…", 3305, 3459, 3463, 3464, 3491], "ζ = 1/2": [25, 34, 56, 60, 60, 72, 79, 83, 86, 87, 103, 104, 114, 117, 117, "…", 3304, 3460, 3462, 3463, 3491]}, "(0, ζ, 0)": {"ζ = 0": [0, 0, 0, 40, 56, 71, 82, 85, 92, 98, 108, 112, 115, 118, 119, 128, 130, "…", 3236, 3459, 3463, 3491, 3493], "ζ = 1/4*": [18, 20, 38, 45, 52, 79, 80, 85, 91, 99, 105, 107, 116, 117, 121, "…", 3236, 3459, 3462, 3491, 3493], "ζ = 1/2": [34, 34, 39, 39, 69, 69, 88, 88, 95, 95, 101, 101, 114, 114, 123, 123, 134, 134, 143, 143, 155, 155, 162, 162, 169, 169, 185, 185, 192, 192, "…", 3025, 3025, 3229, 3229, 3235, 3235, 3461, 3461, 3492, 3492]}, "(0, 0, ζ)": {"ζ = 0": [0, 0, 0, 38, 56, 71, 84, 84, 92, 98, 102, 108, 112, 116, 120, 128, 130, "…", 3261, 3459, 3465, 3473, 3491], "ζ = 1/4*": [24, 25, 43, 53, 69, 71, 76, 82, 93, 99, 101, 104, 108, 118, 122, "…", 3257, 3459, 3464, 3475, 3487], "ζ = 1/2": [39, 39, 53, 53, 77, 77, 80, 80, 97, 97, 102, 102, 106, 106, 127, 127, 135, 135, 142, 142, 149, 149, 164, 164, 173, 173, 186, 186, 189, 189, "…", 3029, 3029, 3225, 3225, 3246, 3246, 3461, 3461, 3481, 3481]}}, "density_of_states": {"bin_width_cm-1": 200, "percent_of_modes": [30, 29, 3, 10, 10, 4, 0, 0, 4, 0, 0, 0, 0, 0, 2, 2, 4, 4]}, "mean_frequency_cm-1": 764, "mean_frequency_by_element_cm-1": {"Na": 171, "Np": 163, "O": 377, "H": 1678}, "debye_temperature_of_the_mean_frequency_K": 1466, "widest_gap_cm-1": 1266, "branch_groups": [{"branches": 64, "range_cm-1": [0, 440], "kinetic_energy_percent": {"O": 61, "Na": 28}}, {"branches": 2, "range_cm-1": [529, 567], "kinetic_energy_percent": {"O": 97}}, {"branches": 12, "range_cm-1": [686, 818], "kinetic_energy_percent": {"H": 50, "O": 46}}, {"branches": 6, "range_cm-1": [842, 881], "kinetic_energy_percent": {"H": 93}}, {"branches": 2, "range_cm-1": [946, 972], "kinetic_energy_percent": {"H": 96}}, {"branches": 2, "range_cm-1": [982, 995], "kinetic_energy_percent": {"H": 97}}, {"branches": 4, "range_cm-1": [1052, 1078], "kinetic_energy_percent": {"H": 96}}, {"branches": 2, "range_cm-1": [1633, 1638], "kinetic_energy_percent": {"H": 94}}, {"branches": 2, "range_cm-1": [1718, 1722], "kinetic_energy_percent": {"H": 94}}, {"branches": 2, "range_cm-1": [2988, 2998], "kinetic_energy_percent": {"H": 92}}, {"branches": 2, "range_cm-1": [3018, 3075], "kinetic_energy_percent": {"H": 94}}, {"branches": 4, "range_cm-1": [3221, 3307], "kinetic_energy_percent": {"H": 94}}, {"branches": 4, "range_cm-1": [3459, 3493], "kinetic_energy_percent": {"H": 94}}], "zero_point_energy_meV_per_atom": 142.2, "vibrational_free_energy_meV_per_atom": {"50 K": 142, "100 K": 140, "200 K": 131, "298 K": 115, "600 K": 38, "1000 K": -111}, "vibrational_entropy_J_per_K_mol_atoms": {"50 K": 1.7, "100 K": 5.4, "200 K": 12.5, "298 K": 18.1, "600 K": 30.3, "1000 K": 40.8}, "isochoric_heat_capacity_J_per_K_mol_atoms": {"50 K": 3.3, "100 K": 7.7, "200 K": 12.6, "298 K": 15.4, "600 K": 19.4, "1000 K": 21.5}, "isochoric_specific_heat_at_298_K_J_per_g_K": 0.629, "mean_on_site_force_constant_N_per_m": {"Na": 47, "Np": 908, "O": 303, "H": 239}, "rms_displacement_along_one_axis_at_298_K_Å": {"Na": 0.144, "Np": 0.093, "O": 0.139, "H": 0.172}, "rms_displacement_along_one_axis_at_0_K_Å": {"Na": 0.072, "Np": 0.031, "O": 0.071, "H": 0.131}, "rms_displacement_by_axis_at_298_K_Å": {"Na": {"a": 0.155, "b": 0.146, "c": 0.13}, "Np": {"a": 0.095, "b": 0.091, "c": 0.089}, "O": {"a": 0.128, "b": 0.157, "c": 0.131}, "H": {"a": 0.16, "b": 0.18, "c": 0.177}}}, "ground_state": {"method": "r²SCAN", "program": "dft", "energy_above_hull_meV_per_atom": 5, "magnetic_order": "none"}, "notes_on_the_results": {"notes": ["The zone's boundary is listed only where a wave doubles the cell. The softest mode there has 64% of its kinetic energy on Np and 25% on O, and moves the atoms mostly along b."]}, "run_times": {"this_property": ["r²SCAN single point, 253 runs: from 12 s (36 atoms, 64 k-points) to 2.4 min (72 atoms, 32 k-points) on 16 vCPUs (AMD EPYC), summing to 5.3 h.", "r²SCAN DFPT permittivity and Born charges with their ground state (36 atoms, 48 k-points, 4×4×4 k-mesh for the field's response in a reduced basis): 4.8 min on 16 vCPUs (AMD EPYC).", "phonopy, phonon spectrum and thermal properties from given force constants (36 atoms): 38 s on 4 vCPUs (Intel Xeon).", "phonopy, phonon density of states from given force constants (36 atoms): 9 s on 4 vCPUs (Intel Xeon).", "phonopy, phonon dispersion from given force constants (36 atoms): 3 s on 4 vCPUs (Intel Xeon).", "Together these used 86 vCPU-hours."]}}